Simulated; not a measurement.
{"formula": "Cu2CdSnS4", "space_group": "Pmn2_1", "property": "point defect", "of": {"defect": "Dy on Cd's site"}, "method": {"name": "r²SCAN supercell at one k-point, searched from several starting structures in PBEsol, corrected for its size, and set against HSE06's band edges, with the 4f electrons of Dy held in the core, as many as Dy³⁺ has", "program": "VASP 6.6.1, with our DFT code for the band edges and the permittivity, and pydefect 0.10.1 for the correction", "known_error": "This sort of defect wasn't checked systematically, but donors' levels deeper than 0.1 eV were 0.4 eV from measured ones on average, and anion vacancies' 0.6 eV; any level at which the 4f shell of Dy gains or loses an electron is missing, and so is any charge that needs one; formation energies were 0.5 eV off for Schottky and Frenkel pairs, nearly all in halides, and a like calculation of neutral oxygen vacancies was 0.8 eV off."}, "notes": ["The 4f electrons of Dy are held in the core, so any band edge, level or trapping that they would bring is left out.", "Only the nearest neighbours are listed, so longer bonds may be left out.", "The remaining notes are on the crystal's structure and ground state.", "r²SCAN puts Cu's and Ag's filled d levels too high, so such a compound's gap is typically 0.6 to 1.1 eV too narrow, and can close."], "caution": "Some of these results are doubtful; see the notes after them.", "values": {"host_band_gap_eV": 1.13, "stable_charges": [1, 0], "transition_levels": [{"charges": "+1/0", "above_valence_band_eV": 1.12, "below_conduction_band_eV": 0.01, "kind": "shallow donor"}], "formation_energy_with_fermi_level_at_valence_band_top_eV": {"+1": 0.36, "0": 1.48, "-1": 2.66}, "formation_energy_with_fermi_level_in_mid_gap_eV": 0.92, "growth_for_these_energies": {"favours_the_defect": "most", "chemical_potentials_from_elements_at_0_K_eV": {"Dy": -4.78, "Cd": -0.78}, "in_equilibrium_with": ["the phases into which the crystal would decompose, in its place", "elemental Cu", "solid CdS from the Materials Project", "solid SnS from the Materials Project", "solid Cu₃SnS₄ from Alexandria", "solid Dy₂CdS₄ from the Materials Project"]}}, "structure": {"cell": {"a": 7.853, "b": 6.719, "c": 6.43}, "sites": [["Cu", "4b", 0.2504, 0.1677, 0], ["Cd", "2a", 0, 0.3335, 0.5015], ["Sn", "2a", 0, 0.6737, 0.9994], ["S", "2a", 0, 0.3235, 0.8981], ["S", "2a", 0, 0.6951, 0.3787], ["S", "4b", 0.257, 0.1477, 0.3573]], "relaxed_in": "r²SCAN", "starting_structure": "a guess, made by putting other elements into a known structure and scaling its cell"}, "ground_state": {"method": "r²SCAN", "program": "our DFT code", "energy_above_hull_meV_per_atom": 9, "magnetic_order": "none"}, "notes_on_the_results": {"notes": ["Charges from +1 to −1 were calculated, in a supercell of 64 atoms whose images lie 12.2 Å apart. There, at one mean-value k-point, away from Γ, VASP relaxed ten defect structures with PBEsol, and then, with r²SCAN, the best at each charge that the defect held. A relaxation stops, often at its first step in the second functional, once it is predicted to gain under 4 meV more in the first or 8 meV in the second, and that gain is counted. One that runs out of steps may have up to 50 meV left. The size correction (after Kumagai and Oba) uses a static permittivity of 10.8 to 11.8 by axis, from our DFT code's perturbation theory with r²SCAN. That functional gives this crystal a direct gap of only 0.33 eV, so the permittivity is a rough one, from a coarse k-mesh that avoids the points of high symmetry.", "Aligned by the mean electrostatic potential, HSE06's valence-band top lies 0.66 eV below r²SCAN's, and its conduction-band bottom 0.13 eV above r²SCAN's, whose gap is 0.34 eV with the supercell's settings. These values leave out spin–orbit coupling, which narrows the ground state's gap by 0.02 eV. Unless it is said below, a deep level stays put while those edges move, so its depth changes by that edge's shift.", "The level (+1/0) is shallow: no deeper state of its electron was found by a search that began in PBEsol, and a hydrogen-like model with a calculated band mass of 0.13 free-electron masses binds it by roughly 0.014 eV. No negative state was found to be stable in the gap (though the crossing (+1/−1) lies only 0.02 eV inside the conduction band).", "At a charge of +1, it has 4 S at 2.59 to 2.63 Å, where Cd had 4 S at 2.55 Å.", "At a charge of −1 it or the atoms near it can rearrange, but the best such structure that was found misses being stable by 0.05 eV where it comes nearest: it has 5 S at 2.60 to 2.92 Å, where Cd had 4 S at 2.55 Å, and lies 0.7 Å off the site, and one S atom has moved 1.0 Å towards the defect's site.", "These energies put the crystal 9 meV per atom above its competing phases of other formulas, which is within the functional's error, so it is taken as level with them, which narrows the chemical potentials' range or fixes them.", "Another form of this crystal is 3 meV per atom lower, so this one may be unstable to a distortion that this supercell can't hold."]}, "run_times": {"this_property": ["Our DFT code, r²SCAN single point (16 atoms, 36 k-points): 21 s on 4 vCPUs (Intel Xeon).", "Our DFT code, HSE06 single point with band energies (16 atoms, 54 k-points, bands at 1 k-point): 5.2 min on 16 vCPUs (Intel Xeon).", "Our DFT code, r²SCAN single point with band energies (16 atoms, 64 k-points, bands at 4 k-points): 25 s on 4 vCPUs (Intel Xeon).", "Our DFT code, r²SCAN DFPT permittivity and Born charges with their ground state (16 atoms, 36 k-points): 6.5 min on 16 vCPUs (Intel Xeon).", "Our DFT code, r²SCAN DFPT Γ-point phonons with their ground state (16 atoms, 36 k-points): 57 min on 16 vCPUs (Intel Xeon).", "pydefect, finite-size charge corrections, 14 runs: 2 to 3 s each on 4 vCPUs, summing to 29 s.", "Its runs, timed or not, include those on the perfect crystal, and any on an element, but not those behind its hull of competing phases."]}}